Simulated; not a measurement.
{"material": "amorphous SiO₂/largely crystalline HfO₂ with an oxide layer of 75% Ti and 25% In", "family": "dipole layers between amorphous silica and largely crystalline hafnia", "design": {"dopant": "In", "codopant": "Ti", "share": 75}, "added_cations_1e14_per_cm2": {"In": 1.81, "Ti": 5.44}, "method": "Learned potentials made this structure. NEP89 quenched the two films, and PET-MAD relaxed them, and then, with every mass set to 25 u, melted the middle of the stack at 5000 K, held it at 3200 K for 4.5 ps, cooled it to 1400 K in 9 ps and then to 100 K, and relaxed it. r²SCAN at 500 eV (PAW, Γ point, dipole correction) then relaxed it for up to 12 steps, towards 0.12 eV/Å. Atoms tagged 0 stayed where the potentials put them, and those tagged 2 moved as one body. The undoped stacks' and crystalline oxides' values were calculated beforehand in the DFT code, with the same PAW files. A threshold shift is the vacuum step of a blank, which is the same stack with a layer of HfO₂, less this stack's.", "check_against_measurements": "This method missed its check: for six elements, differences between mean shifts were 0.32 V off, where 0.25 was allowed and predicting no change gives 0.44. That supports a large change's direction, and not its size. The other quantities are unchecked. No measured shift was compared for In. Measured with Ti alone, in other stacks: about +0.25 V for 1 nm of its oxide (Maeng et al., Applied Physics Letters 96, 082905, 2010).", "limits": "There is no silicon channel, gate metal or fixed charge, and the layer was put at the interface by hand. The potentials have no explicit long-range electrostatics. PET-MAD's energies favour large dipoles more than r²SCAN's do, so it probably exaggerates differences between layers. The slab's free faces can set its gap. The melt's height is fixed by an assumed volume for each oxide, which the added thickness mostly repeats.", "note": "This is one small glass. Its step scatters from glass to glass by 0.6 to 1.2 V, depending on the layer, so only the mean of many is a prediction. A state's shares are as the DFT code divides it among the atoms, and another division would give other shares.", "zero_of_the_shifts": "The blank only adds HfO₂ to HfO₂, which should shift nothing, yet its vacuum step lies 0.26 ± 0.05 V from that of the stack with no layer, for an unknown cause. So the zero of these shifts is unsure by about that much, and those from the blank were mostly more negative than the measured ones. This layer's mean shift is negative from the blank and positive from the stack with no layer, so the calculation doesn't show which way it moves a threshold.", "threshold_shift_of_all_cells_V": {"mean": -0.133, "standard_error": 0.06, "cells": 127, "mean_from_the_stack_with_no_layer": 0.128}, "r2SCAN": {"vacuum_step_hafnia_less_silica_eV": -0.682, "slab_gap_eV": 3.063, "highest_filled_state_shares": {"O": 0.96, "Si": 0.0, "Hf": 0.04, "Ti": 0.0, "In": 0.0}, "lowest_empty_state_shares": {"O": 0.21, "Si": 0.0, "Hf": 0.02, "Ti": 0.69, "In": 0.08}, "threshold_shift_V": -0.911, "largest_force_left_eV_per_angstrom": 0.11, "dopants": {"In": {"effective_coordination_number": 5.02, "oxygen_bond_angstrom": 2.149, "share_of_its_oxygens_on_Si": 0.25, "share_of_its_oxygens_on_Hf": 0.38}, "Ti": {"effective_coordination_number": 4.22, "oxygen_bond_angstrom": 1.87, "share_of_its_oxygens_on_Si": 0.12, "share_of_its_oxygens_on_Hf": 0.76}}, "Si_O_Si_bridges": 45, "oxygens_on_one_Si": 6, "O_O_bonds": 0}, "structure_from_the_learned_potentials": {"cell_angstrom": [10.5, 10.5, 29.0], "elements": "O O O Si O O Si O O Si Si Si O O Si Si O Si O Si O Si Si Si O O Si O Si O O O Si Si O O Si O O Si O O Si O O O O O O O O O O Si O Si Si O O Si O O O O O O O O Si O O O O O O O Hf Hf Hf Hf Hf Hf O Hf O Hf O O O O Hf O Hf O O O Hf O O Hf O O O O O O Hf Hf O O O O Hf Hf O O O O O O O O O O Hf O O O O O Hf Hf Hf Hf O Hf O Hf O O O O O Hf Ti O O Ti O O In O O Ti O O O O O O Ti O Ti O Ti O In", "tags": "10010000100000111011110111110010001010000100001011110011000110000111010121122221211111121222112222112211111121212121211121222121221122221212122111111111111111111111111", "positions_angstrom": [[1.425, 0.154, 13.212], [1.394, 6.51, 7.488], [8.62, 4.161, 5.23], [10.418, 5.675, 10.35], [8.257, 10.079, 8.77], [5.277, 7.773, 5.702], [3.845, 8.242, 6.27], [9.301, 0.424, 6.668], [4.943, 8.356, 10.195], [4.896, 7.31, 8.981], [1.675, 0.043, 8.856], [8.517, 4.153, 8.358], [9.757, 8.275, 7.402], [2.667, 0.768, 7.819], [8.039, 10.106, 10.375], [6.744, 2.108, 11.067], [5.587, 2.703, 12.095], [6.628, 7.547, 6.556], [4.193, 5.925, 9.538], [2.482, 0.176, 12.015], [4.085, 2.159, 9.996], [7.277, 8.076, 12.478], [4.367, 3.67, 6.273], [4.335, 8.177, 11.703], [9.304, 0.38, 11.05], [10.286, 5.847, 11.941], [9.324, 5.909, 13.242], [3.547, 4.29, 11.549], [2.022, 5.938, 6.105], [6.277, 7.185, 8.123], [7.762, 8.653, 11.023], [3.202, 4.806, 6.138], [3.911, 0.792, 6.808], [8.727, 9.536, 7.319], [6.512, 2.768, 9.596], [3.847, 7.892, 7.874], [9.394, 1.578, 12.154], [3.892, 2.138, 5.85], [4.679, 3.568, 7.862], [0.535, 7.675, 8.208], [0.061, 2.708, 6.399], [8.059, 2.551, 11.871], [7.195, 4.681, 5.901], [7.486, 8.92, 6.488], [1.434, 8.998, 8.452], [0.747, 5.16, 5.388], [5.956, 7.585, 16.783], [3.81, 9.864, 6.027], [10.411, 7.107, 9.584], [6.726, 0.514, 10.804], [3.257, 6.535, 16.332], [3.141, 1.696, 12.304], [7.202, 4.192, 7.438], [10.064, 4.243, 6.05], [7.833, 9.051, 13.633], [3.066, 5.616, 10.712], [5.148, 2.332, 8.791], [7.341, 6.294, 5.839], [0.371, 0.977, 8.655], [4.023, 2.763, 11.499], [2.057, 0.097, 10.437], [2.702, 7.331, 5.516], [9.688, 4.899, 7.501], [8.979, 2.593, 8.475], [5.714, 4.137, 5.423], [1.548, 5.269, 10.203], [7.23, 2.146, 19.288], [9.063, 4.821, 9.816], [9.943, 1.676, 7.523], [3.252, 6.935, 11.682], [5.21, 1.019, 7.804], [3.625, 9.528, 12.206], [9.946, 0.847, 23.77], [8.867, 1.162, 17.591], [8.623, 6.9, 16.701], [1.197, 3.24, 21.754], [2.95, 4.657, 22.235], [1.197, 1.994, 23.342], [8.203, 7.239, 23.345], [7.148, 3.568, 14.234], [6.449, 4.658, 22.234], [8.14, 3.947, 19.589], [7.197, 10.295, 15.955], [8.496, 0.596, 19.454], [5.622, 0.692, 17.718], [8.54, 7.749, 19.774], [3.589, 3.482, 17.25], [8.208, 8.488, 21.762], [4.572, 9.037, 18.216], [1.199, 5.768, 21.955], [9.95, 9.903, 22.248], [1.2, 8.489, 21.762], [1.052, 5.538, 19.108], [2.893, 3.166, 14.721], [9.953, 8.535, 23.724], [2.948, 8.537, 23.718], [8.198, 1.992, 23.34], [2.947, 3.29, 23.71], [10.157, 6.638, 14.45], [4.593, 3.853, 19.194], [9.948, 3.288, 23.715], [4.698, 0.519, 21.951], [6.5, 10.245, 20.194], [9.857, 9.599, 20.113], [7.826, 9.065, 18.424], [8.769, 4.456, 13.62], [1.215, 10.43, 16.599], [6.846, 5.76, 17.155], [4.7, 5.772, 21.947], [6.161, 3.804, 17.736], [6.446, 3.288, 23.706], [2.685, 4.454, 19.918], [2.946, 9.905, 22.244], [4.652, 0.182, 19.503], [2.953, 6.094, 23.763], [5.683, 2.32, 15.368], [8.2, 0.515, 21.956], [0.275, 1.447, 15.779], [10.071, 9.262, 15.551], [2.922, 9.82, 20.172], [2.948, 0.849, 23.766], [7.763, 6.094, 19.069], [1.196, 0.517, 21.957], [4.696, 3.245, 21.751], [6.448, 9.906, 22.243], [6.284, 4.408, 20.232], [6.45, 6.095, 23.762], [9.925, 1.879, 20.036], [8.204, 3.24, 21.754], [8.201, 5.768, 21.951], [7.038, 2.06, 17.111], [1.344, 2.254, 19.653], [4.697, 1.995, 23.336], [4.701, 7.241, 23.341], [9.949, 6.093, 23.767], [9.95, 4.655, 22.239], [2.486, 7.141, 19.082], [1.2, 7.24, 23.346], [3.647, 1.965, 19.491], [6.451, 8.537, 23.715], [10.007, 4.658, 20.148], [4.699, 8.494, 21.759], [6.446, 0.848, 23.764], [1.274, 8.861, 19.442], [3.966, 7.209, 17.817], [3.011, 0.636, 16.086], [4.939, 5.834, 18.42], [9.974, 3.005, 16.619], [0.399, 3.913, 15.387], [0.712, 5.925, 17.172], [1.189, 2.163, 13.939], [1.271, 0.474, 18.527], [0.862, 3.393, 18.116], [6.345, 9.302, 17.293], [10.415, 7.199, 19.585], [9.053, 0.966, 13.626], [6.612, 5.057, 15.292], [8.693, 3.976, 17.635], [8.272, 2.66, 15.542], [5.663, 7.904, 12.593], [10.208, 7.301, 16.178], [0.986, 8.599, 17.441], [8.639, 10.123, 14.789], [0.184, 2.5, 12.194], [3.918, 2.229, 15.931], [7.964, 6.663, 12.747], [2.21, 4.764, 16.096]]}, "structure_after_r2SCAN": {"cell_angstrom": [10.5, 10.5, 29.0], "elements": "O O O Si O O Si O O Si Si Si O O Si Si O Si O Si O Si Si Si O O Si O Si O O O Si Si O O Si O O Si O O Si O O O O O O O O O O Si O Si Si O O Si O O O O O O O O Si O O O O O O O Hf Hf Hf Hf Hf Hf O Hf O Hf O O O O Hf O Hf O O O Hf O O Hf O O O O O O Hf Hf O O O O Hf Hf O O O O O O O O O O Hf O O O O O Hf Hf Hf Hf O Hf O Hf O O O O O Hf Ti O O Ti O O In O O Ti O O O O O O Ti O Ti O Ti O In", "tags": "10010000100000111011110111110010001010000100001011110011000110000111010121122221211111121222112222112211111121212121211121222121221122221212122111111111111111111111111", "positions_angstrom": [[1.401, 0.061, 13.185], [1.394, 6.51, 7.488], [8.62, 4.161, 5.23], [10.423, 5.64, 10.324], [8.257, 10.079, 8.77], [5.277, 7.773, 5.702], [3.845, 8.242, 6.27], [9.301, 0.424, 6.668], [4.911, 8.346, 10.198], [4.896, 7.31, 8.981], [1.675, 0.043, 8.856], [8.517, 4.153, 8.358], [9.757, 8.275, 7.402], [2.667, 0.768, 7.819], [7.981, 10.027, 10.355], [6.708, 2.026, 11.046], [5.567, 2.646, 12.085], [6.628, 7.547, 6.556], [4.203, 5.911, 9.524], [2.474, 0.114, 12.008], [4.08, 2.142, 9.98], [7.257, 8.008, 12.434], [4.367, 3.67, 6.273], [4.317, 8.124, 11.706], [9.261, 0.265, 11.01], [10.287, 5.747, 11.915], [9.271, 5.775, 13.175], [3.538, 4.248, 11.52], [2.022, 5.938, 6.105], [6.277, 7.185, 8.123], [7.69, 8.561, 10.953], [3.202, 4.806, 6.138], [3.911, 0.792, 6.808], [8.727, 9.536, 7.319], [6.512, 2.736, 9.596], [3.847, 7.892, 7.874], [9.381, 1.476, 12.082], [3.892, 2.138, 5.85], [4.679, 3.568, 7.862], [0.535, 7.675, 8.208], [0.061, 2.708, 6.399], [8.021, 2.429, 11.855], [7.195, 4.681, 5.901], [7.486, 8.92, 6.488], [1.434, 8.998, 8.452], [0.747, 5.16, 5.388], [5.749, 7.396, 16.595], [3.81, 9.864, 6.027], [10.42, 7.087, 9.583], [6.662, 0.438, 10.772], [3.024, 6.401, 16.159], [3.145, 1.618, 12.276], [7.202, 4.192, 7.438], [10.064, 4.243, 6.05], [7.802, 9.032, 13.543], [3.066, 5.58, 10.683], [5.148, 2.332, 8.791], [7.341, 6.294, 5.839], [0.371, 0.977, 8.655], [3.992, 2.714, 11.492], [2.068, 0.059, 10.427], [2.702, 7.331, 5.516], [9.688, 4.899, 7.501], [8.979, 2.593, 8.475], [5.714, 4.137, 5.423], [1.553, 5.236, 10.16], [7.044, 1.922, 19.116], [9.039, 4.819, 9.806], [9.943, 1.676, 7.523], [3.236, 6.884, 11.67], [5.21, 1.019, 7.804], [3.615, 9.468, 12.219], [9.725, 0.585, 23.596], [8.685, 0.954, 17.421], [8.454, 6.701, 16.583], [0.976, 2.978, 21.58], [2.728, 4.396, 22.061], [0.976, 1.733, 23.167], [7.981, 6.978, 23.171], [7.038, 3.402, 14.077], [6.228, 4.397, 22.06], [7.897, 3.748, 19.418], [7.017, 10.146, 15.816], [8.289, 0.362, 19.28], [5.432, 0.486, 17.571], [8.319, 7.532, 19.584], [3.402, 3.328, 17.095], [7.987, 8.227, 21.588], [4.36, 8.833, 18.039], [0.977, 5.506, 21.78], [9.728, 9.642, 22.074], [0.979, 8.228, 21.587], [0.839, 5.288, 18.993], [2.766, 3.064, 14.559], [9.732, 8.274, 23.55], [2.727, 8.276, 23.544], [7.977, 1.731, 23.166], [2.725, 3.028, 23.536], [10.114, 6.46, 14.395], [4.369, 3.648, 19.023], [9.726, 3.027, 23.541], [4.476, 0.258, 21.777], [6.284, 9.992, 20.021], [9.635, 9.341, 19.934], [7.619, 8.858, 18.236], [8.663, 4.341, 13.519], [1.115, 10.181, 16.424], [6.616, 5.589, 16.988], [4.479, 5.51, 21.772], [5.996, 3.62, 17.582], [6.225, 3.027, 23.531], [2.492, 4.232, 19.781], [2.725, 9.644, 22.07], [4.444, -0.044, 19.346], [2.732, 5.833, 23.589], [5.53, 2.167, 15.214], [7.979, 0.254, 21.781], [0.112, 1.193, 15.715], [9.924, 9.079, 15.453], [2.714, 9.581, 20.003], [2.727, 0.588, 23.592], [7.536, 5.873, 18.893], [0.975, 0.256, 21.782], [4.474, 2.984, 21.577], [6.226, 9.645, 22.069], [6.044, 4.191, 20.06], [6.229, 5.834, 23.588], [9.754, 1.571, 19.889], [7.983, 2.978, 21.579], [7.98, 5.507, 21.777], [6.85, 1.859, 16.943], [1.15, 1.973, 19.512], [4.475, 1.733, 23.161], [4.48, 6.98, 23.167], [9.728, 5.832, 23.593], [9.728, 4.393, 22.065], [2.277, 6.903, 18.94], [0.979, 6.979, 23.172], [3.44, 1.736, 19.308], [6.23, 8.276, 23.541], [9.775, 4.408, 19.983], [4.478, 8.232, 21.585], [6.224, 0.587, 23.59], [1.063, 8.622, 19.286], [3.732, 7.021, 17.668], [2.879, 0.503, 15.927], [4.71, 5.631, 18.234], [9.799, 2.754, 16.542], [0.243, 3.65, 15.274], [0.516, 5.672, 17.061], [1.016, 2.035, 13.91], [1.095, 0.202, 18.352], [0.668, 3.141, 18.006], [6.139, 9.113, 17.103], [10.187, 6.959, 19.398], [9.114, 0.852, 13.552], [6.464, 4.876, 15.132], [8.517, 3.722, 17.493], [8.114, 2.437, 15.381], [5.646, 7.812, 12.574], [10.061, 7.109, 16.111], [0.842, 8.347, 17.278], [8.569, 10.077, 14.763], [0.168, 2.397, 12.071], [3.767, 2.097, 15.761], [7.96, 6.605, 12.686], [2.025, 4.613, 15.924]]}, "run_times": ["melt and quench of 2 cells with the learned potential PET-MAD, 64 runs (167 atoms): 2,274 to 6,223 s each on 4 vCPUs (AMD EPYC, Intel Xeon).", "r²SCAN relaxation, 128 runs (167 atoms): 106 to 886 s each on 16 vCPUs (AMD EPYC, Intel Xeon).", "HSE06 single point, 4 runs (167 atoms): 436 to 831 s each on 16 vCPUs (AMD EPYC, Intel Xeon)."]}